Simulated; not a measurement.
{"material": "amorphous SiO₂/largely crystalline HfO₂ with an oxide layer of 75% Dy and 25% Ca", "family": "dipole layers between amorphous silica and largely crystalline hafnia", "design": {"dopant": "Ca", "codopant": "Dy", "share": 75}, "added_cations_1e14_per_cm2": {"Ca": 1.81, "Dy": 5.44}, "method": "Learned potentials made this structure. NEP89 quenched the two films, and PET-MAD relaxed them, and then, with every mass set to 25 u, melted the middle of the stack at 5000 K, held it at 3200 K for 4.5 ps, cooled it to 1400 K in 9 ps and then to 100 K, and relaxed it. r²SCAN in our DFT code at 500 eV (PAW, Γ point, dipole correction) then relaxed it for up to 12 steps, towards 0.12 eV/Å. Atoms tagged 0 stayed where the potentials put them, and those tagged 2 moved as one body. The undoped stacks' and crystalline oxides' values were calculated beforehand in our DFT code, with the same PAW files. A threshold shift is the vacuum step of a blank, which is the same stack with a layer of HfO₂, less this stack's. The learned potential is poor for open 4f shells, so it melted Y in place of Dy, and only the DFT relaxation tells the two apart. There Dy is trivalent, with its 4f electrons held in the core, so their levels are left out of the gap.", "check_against_measurements": "This method missed its check: for six elements, differences between mean shifts were 0.32 V off, where 0.25 was allowed and predicting no change gives 0.44. That supports a large change's direction, and not its size. The other quantities are unchecked. No measured shift was compared for Ca. Measured with Dy alone, in other stacks: about −0.25 V from a 1 nm cap, of which an unknown share reached the interface (Van Elshocht et al., Journal of Vacuum Science and Technology B 27, 209, 2009).", "limits": "There is no silicon channel, gate metal or fixed charge, and the layer was put at the interface by hand. The potentials have no explicit long-range electrostatics. PET-MAD's energies favour large dipoles more than r²SCAN's do, so it probably exaggerates differences between layers. The slab's free faces can set its gap. The melt's height is fixed by an assumed volume for each oxide, which the added thickness mostly repeats.", "note": "This is one small glass. Its step scatters from glass to glass by 0.6 to 1.2 V, depending on the layer, so only the mean of many is a prediction. A state's shares are as our DFT code divides it among the atoms, and another division would give other shares.", "caution": "Some of these results are doubtful; see the notes after them.", "zero_of_the_shifts": "The blank only adds HfO₂ to HfO₂, which should shift nothing, yet its vacuum step lies 0.26 ± 0.05 V from that of the stack with no layer, for an unknown cause. So the zero of these shifts is unsure by about that much, and those from the blank were mostly more negative than the measured ones.", "threshold_shift_of_all_cells_V": {"mean": -0.595, "standard_error": 0.078, "cells": 128, "mean_from_the_stack_with_no_layer": -0.33}, "r2SCAN": {"vacuum_step_hafnia_less_silica_eV": -0.498, "slab_gap_eV": 4.034, "highest_filled_state_shares": {"O": 0.94, "Si": 0.0, "Hf": 0.04, "Dy": 0.02, "Ca": 0.01}, "lowest_empty_state_shares": {"O": 0.65, "Si": 0.27, "Hf": 0.02, "Dy": 0.05, "Ca": 0.01}, "threshold_shift_V": -0.556, "largest_force_left_eV_per_angstrom": 0.085, "dopants": {"Ca": {"effective_coordination_number": 5.69, "oxygen_bond_angstrom": 2.41, "share_of_its_oxygens_on_Si": 0.55, "share_of_its_oxygens_on_Hf": 0.55}, "Dy": {"effective_coordination_number": 5.44, "oxygen_bond_angstrom": 2.259, "share_of_its_oxygens_on_Si": 0.59, "share_of_its_oxygens_on_Hf": 0.48}}, "Si_O_Si_bridges": 39, "oxygens_on_one_Si": 18, "O_O_bonds": 0}, "structure_from_the_learned_potentials": {"cell_angstrom": [10.5, 10.5, 29.0], "elements": "O Si O O O Si Si Si Si O O Si O O Si O O Si O O O Si O O O O O Si Si Si O O O O O Si O Si O Si O O O Si Si O O O Si Si O O Si O Si O O O O O O Si O O Si O O O O O O Si Hf O O Hf O Hf O Hf O O Hf O Hf O O O O O Hf Hf Hf O O Hf O O O Hf O Hf O Hf O O O O Hf Hf Hf Hf O Hf O O O Hf O O O O O Hf O Hf O O O O Hf O O O O Hf O O O O O Hf O O O Dy Dy O O O O Dy O Ca Dy Dy Dy O O O O O Ca", "tags": "0001011010000111101011011110001101000101110000011001111010000110010101112222112111222211111122212211222211112211122221122121221111122111212222111111111111111111111", "positions_angstrom": [[9.705, 2.914, 5.414], [5.353, 4.503, 6.825], [2.316, 9.972, 5.939], [5.336, 4.103, 10.704], [0.91, 6.389, 7.755], [8.364, 5.492, 12.101], [4.89, 9.836, 11.823], [0.956, 6.766, 6.156], [9.845, 4.72, 14.693], [6.154, 0.969, 8.021], [7.594, 1.298, 5.852], [10.492, 2.656, 8.565], [0.578, 3.699, 7.469], [7.971, 8.896, 10.223], [3.741, 3.551, 10.068], [1.792, 7.225, 10.252], [2.143, 9.905, 10.292], [9.18, 1.547, 6.191], [5.329, 10.238, 10.293], [6.654, 5.392, 6.446], [10.111, 2.368, 12.327], [2.214, 8.527, 11.201], [1.204, 1.643, 8.942], [8.018, 3.92, 11.578], [9.554, 5.388, 13.211], [4.41, 0.662, 12.612], [7.049, 6.075, 12.75], [7.882, 5.614, 7.451], [3.874, 9.891, 6.476], [2.011, 6.292, 8.94], [0.546, 10.142, 16.09], [6.383, 6.462, 10.004], [5.508, 2.968, 6.308], [4.634, 4.979, 13.862], [10.183, 0.298, 5.841], [0.75, 9.684, 6.404], [4.953, 0.424, 5.773], [7.826, 7.315, 9.79], [9.308, 1.839, 7.789], [4.327, 4.23, 15.294], [10.139, 10.373, 10.248], [3.199, 3.201, 11.568], [0.666, 5.363, 5.332], [6.073, 1.426, 6.455], [3.725, 6.947, 6.638], [9.153, 5.271, 6.607], [5.13, 4.514, 8.446], [2.623, 4.718, 9.478], [9.024, 2.641, 11.206], [10.303, 4.247, 6.148], [4.221, 5.457, 6.18], [9.835, 3.226, 9.9], [0.976, 0.063, 9.376], [4.057, 8.382, 14.699], [6.271, 4.881, 9.568], [3.804, 10.355, 8.04], [8.107, 1.27, 10.893], [2.442, 7.147, 5.702], [4.506, 8.368, 6.401], [0.769, 9.697, 8.038], [0.193, 8.203, 5.939], [5.144, 8.42, 15.881], [6.089, 9.148, 12.667], [7.91, 7.113, 8.102], [4.909, 0.551, 8.99], [1.358, 8.567, 12.527], [7.689, 4.542, 8.672], [4.19, 2.076, 9.413], [3.37, 6.848, 8.234], [3.838, 8.52, 11.652], [8.808, 6.417, 10.773], [8.725, 10.201, 11.001], [0.811, 6.512, 23.229], [0.802, 2.51, 21.661], [0.81, 5.035, 21.845], [4.309, 1.258, 23.241], [9.564, 3.403, 19.949], [0.913, 2.316, 19.538], [2.56, 5.362, 23.661], [0.602, 7.717, 19.522], [8.884, 3.503, 15.133], [6.17, 8.696, 19.906], [6.058, 3.921, 22.135], [6.061, 0.11, 23.668], [0.807, 1.255, 23.241], [7.807, 10.289, 21.847], [9.513, 6.404, 19.895], [2.445, 3.746, 20.041], [2.433, 8.586, 19.9], [4.413, 6.006, 18.896], [2.731, 4.753, 18.246], [5.907, 4.727, 18.217], [7.809, 6.511, 23.232], [4.305, 7.759, 21.654], [0.809, 10.29, 21.84], [8.263, 7.388, 16.29], [2.557, 2.552, 23.616], [7.804, 2.511, 21.656], [2.385, 1.074, 19.87], [7.298, 2.555, 15.958], [6.061, 7.801, 23.609], [7.808, 1.26, 23.24], [4.31, 10.286, 21.852], [2.559, 3.92, 22.14], [1.008, 3.576, 17.843], [1.564, 1.024, 14.095], [7.854, 3.597, 17.84], [0.821, 4.068, 14.669], [6.058, 9.173, 22.137], [9.558, 9.176, 22.126], [6.259, 10.441, 18.122], [4.179, 1.779, 19.637], [9.557, 9.07, 20.007], [4.309, 6.506, 23.236], [2.552, 7.804, 23.606], [9.551, 2.556, 23.617], [7.804, 7.761, 21.646], [9.526, 10.119, 17.356], [8.538, 0.876, 15.96], [9.56, 5.366, 23.659], [4.308, 5.035, 21.846], [4.348, 10.275, 18.742], [9.559, 7.806, 23.596], [4.282, 8.155, 19.291], [4.305, 2.507, 21.656], [2.557, 9.172, 22.132], [5.729, 9.956, 15.902], [7.45, 6.262, 18.091], [9.826, 7.966, 17.766], [7.589, 8.885, 17.633], [8.044, 7.784, 19.463], [9.56, 0.112, 23.657], [6.059, 5.36, 23.66], [8.163, 0.629, 18.69], [6.597, 1.878, 14.172], [7.726, 2.368, 19.54], [2.554, 0.109, 23.66], [1.347, 6.174, 18.535], [7.808, 5.038, 21.844], [0.811, 7.76, 21.643], [6.056, 2.552, 23.61], [9.557, 3.923, 22.14], [4.297, 3.327, 18.312], [6.38, 7.428, 15.358], [0.107, 1.08, 18.216], [0.265, 9.709, 13.979], [5.182, 2.882, 12.791], [8.889, 8.806, 15.115], [4.664, 8.054, 17.35], [9.537, 5.83, 15.897], [6.302, 3.895, 19.974], [1.568, 2.837, 13.032], [6.083, 1.178, 19.932], [3.671, 0.412, 14.8], [5.246, 7.05, 13.271], [9.706, 4.992, 18.249], [7.362, 10.247, 14.231], [3.857, 2.766, 14.663], [8.915, 9.954, 12.588], [3.298, 4.918, 16.308], [5.8, 4.178, 16.113], [6.078, 1.678, 17.264], [0.454, 2.038, 16.065]]}, "structure_after_r2SCAN": {"cell_angstrom": [10.5, 10.5, 29.0], "elements": "O Si O O O Si Si Si Si O O Si O O Si O O Si O O O Si O O O O O Si Si Si O O O O O Si O Si O Si O O O Si Si O O O Si Si O O Si O Si O O O O O O Si O O Si O O O O O O Si Hf O O Hf O Hf O Hf O O Hf O Hf O O O O O Hf Hf Hf O O Hf O O O Hf O Hf O Hf O O O O Hf Hf Hf Hf O Hf O O O Hf O O O O O Hf O Hf O O O O Hf O O O O Hf O O O O O Hf O O O Dy Dy O O O O Dy O Ca Dy Dy Dy O O O O O Ca", "tags": "0001011010000111101011011110001101000101110000011001111010000110010101112222112111222211111122212211222211112211122221122121221111122111212222111111111111111111111", "positions_angstrom": [[9.705, 2.914, 5.414], [5.353, 4.503, 6.825], [2.316, 9.972, 5.939], [5.223, 4.113, 10.694], [0.91, 6.389, 7.755], [8.299, 5.491, 11.995], [4.759, 9.677, 11.714], [0.956, 6.766, 6.156], [9.701, 4.525, 14.498], [6.154, 0.969, 8.021], [7.594, 1.298, 5.852], [10.492, 2.656, 8.565], [0.578, 3.699, 7.469], [7.88, 8.94, 10.09], [3.681, 3.547, 10.0], [1.676, 7.192, 10.22], [2.053, 9.895, 10.306], [9.18, 1.547, 6.191], [5.306, 10.195, 10.259], [6.654, 5.392, 6.446], [9.878, 2.374, 12.27], [2.097, 8.48, 11.153], [1.204, 1.643, 8.942], [7.854, 3.983, 11.336], [9.525, 5.21, 13.011], [4.213, 0.458, 12.518], [7.053, 6.069, 12.761], [7.882, 5.614, 7.451], [3.874, 9.891, 6.476], [2.011, 6.292, 8.94], [0.278, 9.902, 15.925], [6.354, 6.441, 10.007], [5.508, 2.968, 6.308], [4.461, 4.775, 13.552], [10.183, 0.298, 5.841], [0.75, 9.684, 6.404], [4.953, 0.424, 5.773], [7.773, 7.339, 9.756], [9.308, 1.839, 7.789], [4.097, 4.074, 14.988], [10.052, 10.428, 10.182], [3.028, 3.095, 11.414], [0.666, 5.363, 5.332], [6.073, 1.426, 6.455], [3.725, 6.947, 6.638], [9.153, 5.271, 6.607], [5.13, 4.514, 8.446], [2.597, 4.724, 9.421], [8.883, 2.675, 11.085], [10.303, 4.247, 6.148], [4.221, 5.457, 6.18], [9.829, 3.264, 9.871], [0.927, 0.071, 9.368], [3.786, 8.155, 14.338], [6.274, 4.839, 9.6], [3.804, 10.355, 8.04], [7.981, 1.322, 10.686], [2.442, 7.147, 5.702], [4.506, 8.368, 6.401], [0.769, 9.697, 8.038], [0.193, 8.203, 5.939], [4.817, 8.205, 15.56], [5.958, 8.941, 12.487], [7.91, 7.113, 8.102], [4.909, 0.551, 8.99], [1.243, 8.484, 12.469], [7.689, 4.542, 8.672], [4.213, 2.068, 9.387], [3.37, 6.848, 8.234], [3.728, 8.384, 11.468], [8.774, 6.486, 10.744], [8.596, 10.26, 10.853], [0.444, 6.328, 22.856], [0.435, 2.326, 21.288], [0.443, 4.851, 21.472], [3.942, 1.074, 22.869], [9.212, 3.224, 19.596], [0.581, 2.157, 19.202], [2.193, 5.177, 23.289], [0.255, 7.504, 19.164], [8.744, 3.296, 14.929], [5.808, 8.503, 19.533], [5.691, 3.737, 21.762], [5.693, -0.074, 23.295], [0.44, 1.071, 22.868], [7.439, 10.104, 21.474], [9.165, 6.211, 19.573], [2.118, 3.588, 19.67], [2.066, 8.402, 19.536], [4.066, 5.82, 18.564], [2.382, 4.572, 17.868], [5.542, 4.552, 17.87], [7.442, 6.327, 22.859], [3.938, 7.575, 21.281], [0.442, 10.106, 21.467], [7.966, 7.173, 15.968], [2.19, 2.368, 23.243], [7.437, 2.327, 21.283], [2.044, 0.91, 19.534], [7.074, 2.384, 15.688], [5.694, 7.617, 23.236], [7.441, 1.076, 22.867], [3.942, 10.102, 21.48], [2.192, 3.736, 21.767], [0.682, 3.39, 17.491], [1.285, 0.874, 13.924], [7.532, 3.417, 17.522], [0.683, 3.905, 14.53], [5.691, 8.989, 21.764], [9.191, 8.992, 21.753], [5.916, 10.233, 17.794], [3.833, 1.598, 19.267], [9.2, 8.888, 19.601], [3.942, 6.322, 22.864], [2.185, 7.62, 23.234], [9.184, 2.372, 23.245], [7.437, 7.577, 21.274], [9.206, 9.905, 17.143], [8.299, 0.677, 15.694], [9.193, 5.182, 23.286], [3.941, 4.851, 21.473], [3.991, 10.106, 18.368], [9.192, 7.622, 23.224], [3.911, 7.961, 18.947], [3.938, 2.323, 21.284], [2.19, 8.988, 21.759], [5.401, 9.744, 15.603], [7.117, 6.062, 17.749], [9.475, 7.719, 17.427], [7.268, 8.691, 17.296], [7.683, 7.57, 19.12], [9.193, -0.072, 23.284], [5.692, 5.176, 23.287], [7.803, 0.435, 18.382], [6.447, 1.722, 13.878], [7.371, 2.182, 19.198], [2.187, -0.075, 23.288], [0.991, 5.971, 18.179], [7.441, 4.854, 21.471], [0.444, 7.576, 21.27], [5.688, 2.368, 23.238], [9.19, 3.739, 21.768], [3.944, 3.134, 17.91], [6.061, 7.216, 15.096], [-0.272, 0.926, 17.939], [-0.003, 9.558, 13.824], [4.973, 2.665, 12.592], [8.606, 8.591, 14.812], [4.277, 7.861, 17.009], [9.287, 5.639, 15.646], [5.92, 3.698, 19.608], [1.41, 2.707, 12.896], [5.724, 0.988, 19.579], [3.359, 0.235, 14.656], [5.077, 6.837, 13.0], [9.364, 4.801, 17.924], [7.115, 10.073, 14.034], [3.597, 2.605, 14.395], [8.717, 9.994, 12.432], [3.096, 4.828, 15.976], [5.563, 3.984, 15.786], [5.794, 1.469, 16.896], [0.093, 1.829, 15.804]]}, "notes_on_the_results": {"known_limit": "Where our DFT code holds a lanthanide's 4f shell in the core, it uses pslibrary's PAW files with an added f projector. That projector was set by agreement with VASP, so a repeat in VASP isn't wholly independent. "}, "run_times": ["melt and quench of 2 cells with the learned potential PET-MAD, 64 runs (163 atoms): 2,611 to 8,496 s each on 4 vCPUs (AMD EPYC, Intel Xeon).", "r²SCAN relaxation in our DFT code, 128 runs (163 atoms): 133 to 1,072 s each on 16 vCPUs (AMD EPYC, Intel Xeon).", "HSE06 single point in our DFT code, 4 runs (163 atoms): 507 to 1,267 s each on 16 vCPUs (AMD EPYC, Intel Xeon)."]}